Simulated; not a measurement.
{"formula": "Ba2UOsO8", "space_group": "P-1", "property": "spin–orbit splittings at the band edges", "method": {"name": "r²SCAN with spin–orbit coupling", "program": "dft", "known_error": "In our tests on 11 semiconductors with no atom heavier than tellurium, r²SCAN's split-off energies were typically 5% under the measured ones (in Carrier and Wei, arXiv:cond-mat/0403409), while its gaps are usually too narrow, and its spin splittings have had only one test against measurement (Sakano et al., arXiv:1205.3005)."}, "notes": ["The bands, and so the gap, were made self-consistent with spin–orbit coupling, with no atom moved.", "The crystal has an inversion, which with time reversal keeps every level twofold, so no band's spins are split.", "Coordinates of k are in the reciprocal axes of the conventional cell.", "The remaining notes are on the crystal's structure and ground state.", "Where empty 5f levels set the gap, that in r²SCAN can be far narrower than a hybrid functional's, and we haven't tested it against measurement."], "structure": {"cell": {"a": 6.041, "b": 6.304, "c": 6.485, "alpha": 76.56, "beta": 66.71, "gamma": 77.4}, "sites": [["Ba", "2i", 0.3852, 0.3181, 0.3261], ["U", "1a", 0, 0, 0], ["Os", "1c", 0, 0.5, 0], ["O", "2i", 0.1899, 0.2092, 0.0775], ["O", "2i", 0.2088, 0.6658, 0.0682], ["O", "2i", 0.2041, 0.5197, 0.7114], ["O", "2i", 0.2379, 0.0178, 0.6977]], "relaxed_in": "r²SCAN", "starting_structure": "a calculated one from the Alexandria database"}, "values": {"r²SCAN_gap_without_the_coupling_eV": 0.65, "r²SCAN_gap_with_the_coupling_eV": 0.63, "valence_top_at": "near k = (0.42, 0.58, 0.13)", "conduction_bottom_at": "zone-boundary point k = (0.5, 0.5, 0)", "valence_spin_splitting_meV": 0, "valence_spin_splitting_coefficient_α_eV_Å": 0, "conduction_spin_splitting_meV": 0, "conduction_spin_splitting_coefficient_α_eV_Å": 0}, "ground_state": {"method": "r²SCAN", "program": "dft", "energy_above_hull_meV_per_atom": 67, "magnetic_order": "none"}, "notes_on_the_results": {"notes": ["Without the coupling, neither edge is a threefold level that lies clear of the other bands, so no split-off energy is given."]}, "run_times": {"this_property": ["r²SCAN+SOC single point with band energies (12 atoms, 80 k-points, with a search for the band edges over many further k-points): 27 s on 16 vCPUs (Intel Xeon)."]}}